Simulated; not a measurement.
{"formula": "YScSe3", "space_group": "C2/m", "property": "spin–orbit splittings at the band edges", "method": {"name": "r²SCAN with spin–orbit coupling", "program": "dft", "known_error": "In our tests on 11 semiconductors with no atom heavier than tellurium, r²SCAN's split-off energies were typically 5% under the measured ones (in Carrier and Wei, arXiv:cond-mat/0403409), while its gaps are usually too narrow, and its spin splittings have had only one test against measurement (Sakano et al., arXiv:1205.3005)."}, "notes": ["The bands, and so the gap, were made self-consistent with spin–orbit coupling, with no atom moved.", "The crystal has an inversion, which with time reversal keeps every level twofold, so no band's spins are split.", "Coordinates of k are in the reciprocal axes of the conventional cell."], "caution": "The crystal's structure or ground state is in some doubt; see the notes after the results.", "values": {"r²SCAN_gap_without_the_coupling_eV": 1.0, "r²SCAN_gap_with_the_coupling_eV": 0.91, "valence_top_at": "Γ", "conduction_bottom_at": "zone-boundary point k = (0.5, 0.5, −0.5)", "valence_split_off_energy_eV": 0.43, "valence_spin_splitting_meV": 0, "valence_spin_splitting_coefficient_α_eV_Å": 0, "conduction_spin_splitting_meV": 0, "conduction_spin_splitting_coefficient_α_eV_Å": 0}, "structure": {"cell": {"a": 6.822, "b": 12.063, "c": 6.68, "beta": 109.79}, "sites": [["Y", "4g", 0, 0.3318, 0], ["Sc", "2a", 0, 0, 0], ["Sc", "2d", 0, 0.5, 0.5], ["Se", "4i", 0.25, 0, 0.743], ["Se", "8j", 0.244, 0.156, 0.2535]], "relaxed_in": "r²SCAN+rVV10", "starting_structure": "a calculated one from the Alexandria database"}, "ground_state": {"method": "r²SCAN+rVV10", "program": "dft", "energy_above_hull_meV_per_atom": 25, "magnetic_order": "none"}, "notes_on_the_results": {"notes": ["Without the coupling, the valence edge at Γ has three levels within 263 meV. With it, the second pair of levels there lies 168 meV lower than the first, and the third 553 meV lower. That fits one threefold level which the crystal field has split, with a split-off energy of 432 meV, though the levels' orbitals weren't examined.", "Without the coupling, the conduction edge isn't a threefold level that lies clear of the other bands, so it gets no split-off energy.", "The remaining notes are on the crystal's structure and ground state.", "At its size, the gap in r²SCAN+rVV10 is typically 20 to 40% too narrow, by our tests, and can be under half the real one."]}, "run_times": {"this_property": ["r²SCAN single point, 2 runs (10 atoms): 8 s (36 k-points) and 21 s (180 k-points) on 4 vCPUs (AMD EPYC).", "r²SCAN single point with band energies, 2 runs (10 atoms, 36 k-points): 13 s (bands at 18 k-points) and 25 s (bands at 68 k-points) on 4 vCPUs (AMD EPYC).", "r²SCAN+SOC single point with band energies (10 atoms, 36 k-points, with a search for the band edges over many further k-points): 12 s on 16 vCPUs (AMD EPYC).", "Together these used 7.7 vCPU-minutes."]}}